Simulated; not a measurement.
{"material": "Pm-3m SrTl(110) on Pm-3m NbO(100)", "family": "joints between two conductors", "design": {"substrate": "NbO", "film": "SrTl", "fit": 1}, "method": "One abrupt interface between two stoichiometric slabs in vacuum, at 0 K, with the film strained to the substrate. Indices are on the axes of each space group's standard setting. Each crystal was relaxed beforehand in r²SCAN+rVV10 in VASP. The learned potential PET-MAD ranked its faces and endings, and with D3 chose the arrangement, and but for magnetic metals and some other magnets set the film's thinning and inner displacements and each slab's far face, which DFT holds as they are. r²SCAN+rVV10 in our DFT code (PAW, 480 eV, dipole correction) relaxed up to 6 Å on each side of the interface, and the same atoms of each slab alone, for up to three pairs of endings. The values are those of the pair with the highest work of separation less the cost of its two cuts, which is the potential's less what the bare slabs gain in DFT.", "check_against_measurements": {"summary": "The works were compared with published values for 30 pairs. The 6 pairs of solid elements, whose values rest on estimated surface energies, were 0.27 J/m² off (root mean square), but the 24 of a metal on a carbide, nitride or boride, mostly measured as liquid drops and then raised by 28% (the median by which the solid metals' calculated surface energies exceed their liquids' measured surface tensions), were 1.3 J/m² too high on average, and their differences hardly beat predicting none (1.15 against 1.26 J/m²). The work functions of 41 faces, nearly all of elements, were 0.31 eV off, and 0.11 eV too low on average. Works between other compounds, and the distance, are unchecked. About a fifth of the library was added after this comparison: most of its magnets, ordered alloys and semimetals, every crystal of over 24 atoms, and those with Pr, Nd or a noble gas.", "properties": {"work of separation": {"bar": "missed, with an error in a change of 1.18 J/m², against a bar of 0.45 and 1.44 for predicting no change", "least_change_taken_as_resolved": "1.45 J/m²"}, "contact potential": {"bar": "missed, with an error in a change of 0.41 eV, against a bar of 0.30 and 0.82 for predicting no change", "least_change_taken_as_resolved": "0.45 eV"}}}, "warnings": ["Nothing tests how far the two crystals would react in time, or whether this interface could be grown. Other faces, endings or oxygen contents can give very different values."], "substrate": {"formula": "NbO", "space_group": "Pm-3m", "lattice_lengths_A": [4.208, 4.208, 4.208], "face": "(100)", "cells_in_the_ending": 1, "outer_planes_before_relaxing": "Nb₂O, NbO₂ at 2.1 Å", "on_the_relaxed_bare_face": "each element's outermost atom lies at a depth of 0.0 Å for O and 0.3 Å for Nb", "bare_work_function_eV": 3.47}, "film": {"formula": "SrTl", "space_group": "Pm-3m", "lattice_lengths_A": [4.033, 4.033, 4.033], "face": "(110)", "cells_in_the_ending": 1, "outer_planes_before_relaxing": "SrTl, SrTl at 2.9 Å", "on_the_relaxed_bare_face": "each element's outermost atom lies at a depth of 0.0 Å for Sr and 0.1 Å for Tl", "note": "The lattice lengths are the unstrained crystal's, and the bare levels the strained film's.", "bare_work_function_eV": 3.22}, "fit": "3 cells of SrTl(110) on 4 of NbO(100), with [1-10] along [011], in 70.8 Å² and 102 atoms; the film is strained by +4.3% and −1.6% in the plane and +0.2% along its normal", "values": {"work_of_separation_J_per_m2": 1.8, "shortest_distance_across_A": 2.92, "contact_potential_eV": -0.24}, "standard_errors": {"work_of_separation_J_per_m2": 0.05, "contact_potential_eV": 0.21, "shortest_distance_across_A": 0.19}, "definitions": {"work_of_separation_J_per_m2": "The energy to part the interface into two relaxed slabs, with the film still strained.", "shortest_distance_across_A": "The shortest distance between an atom of the substrate and one of the film.", "contact_potential_eV": "The film's work function less the substrate's, on the bare faces that join.", "standard_errors": "Rough allowances for tied endings, a field in a slab, charge in r²SCAN's bands or a semimetal's gap on the k-mesh. They aren't statistical, and leave out the method's own error."}, "search": ["the learned potential PET-MAD, with D3's dispersion, relaxed 32 placings of 2 pairs of endings, and has a work of separation of 1.77 J/m² for this one", "NbO ends, before relaxing and in one cell of its face, in Nb₂O, NbO₂ at 2.1 Å", "SrTl ends, before relaxing and in one cell of its face, in SrTl, SrTl at 2.9 Å"], "other_endings": ["in the same DFT with NbO ending in NbO₂, Nb₂O at 2.1 Å, which ranks 0.18 J/m² behind: contact potential +0.17 eV and work of separation 1.71 J/m², with a bare work function of 3.05 eV for NbO and Sr–O nearest across (its joined cell's furthest atom, of Tl, moved 3.35 Å; less sure, for a rearranged joined cell and the start of a reaction or of mixing)", "another pair of endings ties with the first, in this ranking or in the potential's alone, so its values could have come first"], "bonding": "shortest distance across 2.92 Å (Sr–O, the film's atom first); contacts within 1.17 times their covalent radii and 0.7 Å of both atoms' shortest: Sr–O 2.8 per nm² at 2.92–3.02 Å, Tl–Nb 16.9 per nm² at 2.98–3.53 Å, Sr–Nb 8.5 per nm² at 3.46–3.66 Å", "structure": {"cell_A": [[4.208, 4.208, 0.0], [-8.417, 8.417, 0.0], [0.0, 0.0, 38.4]], "symbols": "Nb O O Nb Nb O Nb O O Nb Nb O Nb O O Nb Nb O Nb O O Nb Nb O Nb O O Nb Nb O Nb O O Nb Nb O Nb O O Nb Nb O Nb O O Nb Nb O Nb O O Nb Nb O Nb O O Nb Nb O Nb O O Nb Nb O Nb O O Nb Nb O Sr Tl Sr Tl Sr Tl Sr Tl Sr Tl Sr Tl Sr Tl Sr Tl Sr Tl Sr Tl Sr Tl Sr Tl Sr Tl Sr Tl Sr Tl", "substrate_atoms": 72, "positions_from_the_learned_potential_A": [[-2.11, 6.32, 6.92], [-2.11, 4.21, 6.79], [-4.22, 6.32, 6.79], [-4.21, 6.32, 8.81], [-2.11, 4.2, 8.81], [-4.21, 4.21, 8.98], [-2.11, 6.32, 11.08], [-2.12, 4.22, 11.01], [-4.21, 6.32, 11.01], [-4.31, 6.32, 13.12], [-2.1, 4.1, 13.11], [-4.21, 4.21, 13.13], [-2.12, 6.32, 15.37], [-2.16, 4.21, 15.22], [-4.22, 6.3, 15.23], [-3.98, 6.3, 17.38], [-2.06, 4.22, 17.33], [0.03, 8.38, 17.53], [-6.31, 6.32, 6.92], [-2.11, 8.42, 6.79], [-4.22, 10.53, 6.79], [-4.21, 10.53, 8.81], [-2.11, 8.41, 8.81], [-4.21, 8.42, 8.98], [-6.32, 6.32, 11.08], [-2.12, 8.42, 11.01], [-4.21, 10.52, 11.01], [-4.11, 10.52, 13.12], [-2.11, 8.52, 13.11], [-4.21, 8.42, 13.14], [-6.31, 6.32, 15.15], [-2.1, 8.43, 15.23], [-4.2, 10.54, 15.24], [-4.41, 10.53, 17.38], [-2.1, 8.35, 17.36], [-4.21, 8.42, 17.27], [2.1, 2.12, 6.92], [-6.32, 8.42, 6.79], [-0.01, 2.11, 6.79], [-0.0, 2.11, 8.81], [-6.32, 8.41, 8.81], [-0.0, 0.01, 8.98], [2.1, 2.11, 11.08], [-6.32, 8.42, 11.01], [-0.01, 2.11, 11.01], [-0.1, 2.11, 13.12], [-6.31, 8.31, 13.11], [-0.0, 0.0, 13.13], [-6.3, 10.52, 15.38], [-6.33, 8.41, 15.24], [0.0, 2.05, 15.23], [0.2, 2.17, 17.36], [-6.32, 8.49, 17.37], [-0.03, 0.04, 17.58], [-2.11, 2.12, 6.92], [2.1, 4.21, 6.79], [-0.01, 6.32, 6.79], [-0.0, 6.32, 8.81], [2.1, 4.2, 8.81], [-0.0, 4.21, 8.98], [-2.11, 2.11, 11.08], [2.09, 4.22, 11.01], [-0.01, 6.32, 11.01], [0.09, 6.31, 13.11], [2.1, 4.31, 13.11], [-0.0, 4.21, 13.14], [-2.1, 2.11, 15.13], [2.15, 4.21, 15.23], [-0.0, 6.38, 15.22], [-0.21, 6.26, 17.34], [2.05, 4.19, 17.35], [-0.0, 4.22, 16.98], [-3.44, 3.46, 31.61], [-2.74, 6.97, 31.54], [-1.34, 5.56, 28.69], [-4.85, 4.86, 28.79], [-3.45, 3.46, 25.87], [-2.75, 6.96, 25.87], [-1.34, 5.55, 22.97], [-0.66, 9.07, 23.13], [-3.45, 3.45, 20.32], [-2.44, 6.67, 19.83], [-6.25, 6.26, 31.61], [-5.54, 9.77, 31.54], [-4.15, 8.36, 28.69], [-7.66, 7.66, 28.79], [-6.25, 6.26, 25.87], [-5.55, 9.77, 25.87], [-4.15, 8.37, 22.89], [-7.64, 7.65, 23.15], [-6.26, 6.28, 20.23], [-5.87, 10.07, 19.86], [-0.64, 0.65, 31.61], [0.07, 4.16, 31.54], [1.46, 2.75, 28.69], [-2.04, 2.05, 28.79], [-0.64, 0.65, 25.87], [0.06, 4.16, 25.87], [1.45, 2.77, 22.99], [-2.04, 2.05, 23.14], [-0.62, 0.64, 20.32], [0.07, 4.15, 20.01]], "relaxed_positions_A": [[-2.11, 6.32, 6.92], [-2.11, 4.21, 6.79], [-4.22, 6.32, 6.79], [-4.21, 6.32, 8.81], [-2.11, 4.2, 8.81], [-4.21, 4.21, 8.98], [-2.11, 6.32, 11.08], [-2.12, 4.22, 11.01], [-4.21, 6.32, 11.01], [-4.22, 6.32, 13.1], [-2.11, 4.22, 13.1], [-4.21, 4.21, 13.16], [-2.12, 6.33, 15.29], [-2.13, 4.21, 15.21], [-4.22, 6.31, 15.22], [-4.2, 6.31, 17.31], [-2.07, 4.25, 17.28], [0.03, 8.39, 17.48], [-6.31, 6.32, 6.92], [-2.11, 8.42, 6.79], [-4.22, 10.53, 6.79], [-4.21, 10.53, 8.81], [-2.11, 8.41, 8.81], [-4.21, 8.42, 8.98], [-6.32, 6.32, 11.08], [-2.12, 8.42, 11.01], [-4.21, 10.52, 11.01], [-4.21, 10.53, 13.1], [-2.11, 8.42, 13.1], [-4.21, 8.42, 13.17], [-6.32, 6.32, 15.3], [-2.1, 8.43, 15.22], [-4.21, 10.53, 15.22], [-4.23, 10.52, 17.32], [-2.11, 8.39, 17.31], [-4.21, 8.42, 17.26], [2.1, 2.12, 6.92], [-6.32, 8.42, 6.79], [-0.01, 2.11, 6.79], [-0.0, 2.11, 8.81], [-6.32, 8.41, 8.81], [-0.0, 0.01, 8.98], [2.1, 2.11, 11.08], [-6.32, 8.42, 11.01], [-0.01, 2.11, 11.01], [-0.0, 2.11, 13.1], [-6.32, 8.42, 13.1], [-0.01, 0.0, 13.16], [-6.31, 10.52, 15.3], [-6.32, 8.41, 15.22], [-0.0, 2.09, 15.21], [0.02, 2.15, 17.29], [-6.32, 8.45, 17.33], [-0.04, 0.04, 17.52], [-2.11, 2.12, 6.92], [2.1, 4.21, 6.79], [-0.01, 6.32, 6.79], [-0.0, 6.32, 8.81], [2.1, 4.2, 8.81], [-0.0, 4.21, 8.98], [-2.11, 2.11, 11.08], [2.09, 4.22, 11.01], [-0.01, 6.32, 11.01], [-0.01, 6.32, 13.1], [2.1, 4.21, 13.1], [-0.0, 4.21, 13.17], [-2.11, 2.11, 15.29], [2.12, 4.21, 15.22], [-0.0, 6.34, 15.21], [-0.03, 6.28, 17.28], [2.05, 4.17, 17.29], [-0.01, 4.22, 17.07], [-3.46, 3.47, 31.61], [-2.76, 6.98, 31.54], [-1.36, 5.57, 28.69], [-4.87, 4.87, 28.79], [-3.47, 3.47, 25.87], [-2.77, 6.98, 25.87], [-1.37, 5.57, 22.97], [-0.67, 9.08, 23.17], [-3.48, 3.48, 20.34], [-2.41, 6.62, 19.7], [-6.27, 6.28, 31.61], [-5.56, 9.79, 31.54], [-4.17, 8.38, 28.69], [-7.68, 7.68, 28.79], [-6.27, 6.28, 25.87], [-5.57, 9.78, 25.87], [-4.17, 8.38, 22.89], [-7.68, 7.67, 23.17], [-6.28, 6.28, 20.32], [-5.91, 10.12, 19.76], [-0.66, 0.67, 31.61], [0.05, 4.18, 31.54], [1.44, 2.77, 28.69], [-2.06, 2.06, 28.79], [-0.66, 0.66, 25.87], [0.04, 4.17, 25.87], [1.44, 2.77, 22.98], [-2.07, 2.06, 23.16], [-0.63, 0.63, 20.33], [0.04, 4.16, 20.07]], "largest_force_eV_per_A": 0.068}, "run_times": ["structure search with the learned potential PET-MAD and D3 (102 atoms): 219 s on 16 vCPUs (AMD EPYC).", "r²SCAN+rVV10 relaxation of a slab in our DFT code, 5 runs (30 to 102 atoms): 23 to 481 s each on 16 vCPUs (AMD EPYC).", "r²SCAN+rVV10 single point of a slab in our DFT code, 5 runs (30 to 102 atoms): 17 to 226 s each on 16 vCPUs (AMD EPYC)."]}